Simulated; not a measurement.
{"formula": "Ca5Pd4Au", "space_group": "P4/mmm", "property": "optical response and colour of a metal", "method": {"name": "r²SCAN", "program": "dft", "known_error": "In our tests on 21 metals, its reflectance near 633 nm missed the measured one by 4 percentage points in the median, but by 19 to 28 in copper, TiN and AuAl₂, and in an earlier test by 38 in VN."}, "notes": ["The spectrum is that of independent particles, without local fields or spin–orbit coupling. The free electrons' damping isn't calculated, but taken as 0.1 eV. The transitions between bands are smeared by 0.1 eV, and their lifetimes, which would smooth peaks and dips, are left out.", "A reflectance is a flat surface's at normal incidence, and the colour is that of its mirror reflection in daylight. They and ε are means over polarisations. The film is free-standing and has that mean ε, and the sunlight is AM1.5G. The sphere is far smaller than the wavelength, and a value for a range is a mean over photon energy.", "The lowest plasmon is taken as the first energy at which ε₁ rises through zero with an ε₂ under 2, or under 5 if that zero is sharp. The strongest peak of energy loss can lie far higher. Over 8 eV ε₁ often grazes zero, so the plasmon can be many eV wide, and another zero could have counted. Its energy hasn't been tested against measurement."], "structure": {"cell": {"a": 3.521, "c": 17.65}, "sites": [["Ca", "1a", 0, 0, 0], ["Ca", "2g", 0, 0, 0.1967], ["Ca", "2g", 0, 0, 0.3938], ["Pd", "2h", 0.5, 0.5, 0.0986], ["Pd", "2h", 0.5, 0.5, 0.2954], ["Au", "1d", 0.5, 0.5, 0.5]], "relaxed_in": "r²SCAN", "starting_structure": "a calculated one from the Alexandria database"}, "values": {"unscreened_plasma_energy_of_free_electrons_eV": 4.69, "least_unscreened_plasma_energy_over_polarisations_eV": 4.36, "polarisation_of_plasmon_and_onset": "none, as they are those of the mean ε", "lowest_plasmon_eV": 10.01, "interband_onset_eV": null, "reflectance_percent": {"450 nm": 51, "550 nm": 60, "633 nm": 74, "650 nm": 76}, "permittivity_at_633_nm": {"ε1": -9.9, "ε2": 6.5}, "interband_ε2": {"0.5 eV": 26, "0.75 eV": 44, "1 eV": 68, "1.25 eV": 33, "1.5 eV": 14, "2 eV": 6.1, "3 eV": 4.7, "5 eV": 3.6}, "plasmonic_quality_−ε1/ε2_at_633_nm": 1.5, "colour_CIELAB": {"L*": 83, "a*": 5, "b*": 10, "C*": 11}, "sunlight_absorbed_by_an_opaque_piece_percent": 31, "daylight_through_a_10_nm_film_percent": 49, "width_of_hyperbolic_range_eV": 0.0, "absorption_of_a_small_sphere_in_water_um2_per_um3": {"400 to 700 nm": 39, "700 to 1350 nm": 3.3}, "mean_interband_ε2_from_800_to_2500_nm": 40}, "ground_state": {"method": "r²SCAN", "program": "dft", "energy_above_hull_meV_per_atom": 19, "magnetic_order": "none"}, "notes_on_the_results": {"notes": ["The free electrons' plasma energy is 4.69 eV (4.8 across c and 4.4 along c). The mean ε₁ first rises through zero at 0.72 eV, but with an ε₂ of 47 that is too damped to count as a plasmon. The lowest zero that is sharp, or has little loss, is the plasmon at 10.01 eV.", "Up to 8 eV, the mean ε₂ of the transitions between bands has local peaks of 68 at 1.0 eV and 5.5 at 6.0 eV. It is already over 1 at 0.3 eV, the lowest energy that is looked at, so no onset is given. A clear window, in which it stays under 1 just above the plasmon, is looked for only where the plasmon lies under 5 eV.", "At 633 nm, depending on the polarisation, it reflects 73% across c and 75% along c, a contrast of 2 points.", "Between 0.5 and 5 eV, a small sphere of it in water absorbs with its most prominent peak at 3.92 eV, where its cross-section for each volume is 71 μm² per μm³ and ε is −0.74 + 3.9i. The sphere's plasmon needs ε₁ near −3.5 and a small ε₂.", "From 0.67 eV to 0.96 eV, ε₁ is negative for one polarisation and positive for another, and that is the widest of several such stretches. But to count as hyperbolic it has to be larger in size than ε₂ in both, and no such range is 0.05 eV wide. Within that stretch it comes nearest at 0.70 eV, where ε is −5.3 + 47i across c and 6.5 + 44i along c."]}, "run_times": {"this_property": ["r²SCAN single point with independent-particle optics (10 atoms, 288 k-points, 181 bands, k·p interpolation between the k-points): 2.9 min on 4 vCPUs (AMD EPYC)."]}}